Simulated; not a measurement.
{"material": "amorphous Hf₄₆Al₂₉Ta₂₅ oxide", "family": "amorphous high-κ oxides", "design": {"base": "Hf", "second": "Al", "second_percent": 29, "third": "Ta", "third_percent": 25, "fourth": null, "fourth_percent": 0, "nitrogen": 0}, "nominal_atomic_percent": {"Al": 9.73, "Hf": 15.44, "O": 66.44, "Ta": 8.39}, "method": "The learned potential PET-MAD-S 1.6 cooled 6 melts of about 99 atoms (starting temperature 3900 to 4500 K) at 87 to 99 K/ps, with its pressure corrected to DFT's, to 45% of their starting temperature, and then to 300 K in a few ps. r²SCAN+rVV10 then relaxed each glass's atoms and volume at 0 K. Springs kept the hot anions from pairing. So fast a quench leaves more disorder than a real glass has, and the composition may really crystallise or unmix. VASP then calculated the cells in r²SCAN+rVV10 at one k-point, without spin. A learned potential proposes how the ions follow a strain or a field, and directions in which it slides are pinned. That can leave one cell's modulus a fifth too high. The moduli are Voigt's averages, an upper bound. Neighbours are counted within 1.32 times the cation's usual distance to its three nearest anions, and their means are over the cations. The mean bond length averages each kind of bond's median. The formation energy is from the elements' crystals and molecules, with no correction. The electrons' responses are plain r²SCAN's. The spectrum is of independent electrons on a finer mesh, with the empty bands raised by HSE06's shift. Tauc's line is fitted where α is 30,000 to 200,000 per cm, and no gap is given where it ends well below the cells' lowest transitions. The index is at 633 nm, from ε∞ in a finite field, with that spectrum's dispersion.", "check_against_measurements": {"summary": "Against measurements on dense films and bulk glasses of oxides and oxynitrides, this method's mean error, and its root-mean-square error in a change, were: density 1% low and 5% (45 cases); Young's modulus 18% low and 21% (29 cases); index 1% high and 3% (34 cases); dielectric constant κ 3% low and 37% (76 cases); Tauc gap 13% low and 23% (31 cases, and 1 with no value). Over amorphous materials of all sorts, they were 1% high and 2% for 50 bond lengths, and 1% high and 13% for 53 coordination numbers. No formation energy or thermal conductivity was compared.", "properties": {"density": {"bar": "met", "least_change_taken_as_resolved": "12%"}, "Young's modulus": {"bar": "missed, with an error in a change of 21% (23% among films), against a bar of 11% and 64% for predicting no change", "least_change_taken_as_resolved": "26%"}, "refractive index": {"bar": "missed, with an error in a change of 4.1% among films, against a bar of 3.5% and 19% for predicting no change", "least_change_taken_as_resolved": "7%"}, "dielectric constant κ": {"bar": "missed, with an error in a change of 37% (45% among films), against a bar of 15% and 90% for predicting no change", "least_change_taken_as_resolved": "57%"}, "Tauc gap": {"bar": "missed, with an error in a change of 23%, against a bar of 9% and 39% for predicting no change", "least_change_taken_as_resolved": "26%"}, "mean bond length": {"bar": "missed, with an error in a change of 2.7% among films, against a bar of 2% and 22% for predicting no change", "least_change_taken_as_resolved": "4%"}, "mean coordination number": {"bar": "missed, with an error in a change of 13% (15% among films), against a bar of 10% and 69% for predicting no change", "least_change_taken_as_resolved": "17%"}}}, "density_g_per_cm3": {"mean": 7.659, "standard_error": 0.054, "cells": 6}, "youngs_modulus_gpa": {"mean": 138.055, "standard_error": 6.86, "cells": 5}, "refractive_index": {"mean": 2.015, "standard_error": 0.011, "cells": 4}, "static_dielectric_constant": {"mean": 15.722, "standard_error": 0.352, "cells": 4}, "tauc_gap_ev": {"mean": 5.004, "standard_error": 0.064, "cells": 4}, "mean_coordination": {"mean": 5.82, "standard_error": 0.041, "cells": 6}, "mean_bond_length_angstrom": {"mean": 2.01, "standard_error": 0.003, "cells": 6}, "formation_energy_ev_per_atom": {"mean": -3.392, "standard_error": 0.004, "cells": 6}, "neighbours": {"Al": {"O": {"number": 4.621, "median_distance_angstrom": 1.803}}, "Hf": {"O": {"number": 6.457, "median_distance_angstrom": 2.112}}, "O": {"Al": {"number": 0.677, "median_distance_angstrom": 1.803}, "Hf": {"number": 1.5, "median_distance_angstrom": 2.112}, "Ta": {"number": 0.763, "median_distance_angstrom": 1.995}}, "Ta": {"O": {"number": 6.04, "median_distance_angstrom": 1.995}}}, "spectrum": {"note": "Near and below the gap it includes the defect states that so fast a quench leaves.", "photon_energy_ev": [4.0, 4.5, 5.0, 5.5, 6.0, 6.5, 7.0, 7.5, 8.0], "epsilon_2": [0.0, 0.002, 0.075, 0.303, 1.072, 2.16, 3.22, 3.885, 4.378]}, "notes_on_the_results": {"remarks": ["Cell 2 gave no elastic constants. They came out unstable, which this method's noise can cause.", "HSE06's highest filled and lowest empty levels at Γ, which may be a defect's, lie 4.92, 4.66, 4.99, 4.61 eV apart in the cells. It puts the six levels on each side of the gap 1.11 eV further apart, on average, than r²SCAN does.", "Tauc's line is fitted to the cells' mean r²SCAN spectrum of independent electrons, raised by that much, where α is 30,000 to 200,000 cm⁻¹. α first reaches 10,000 cm⁻¹ at 5.15 eV and 100,000 cm⁻¹ at 5.90 eV.", "The cells' own indices are 2.026, 2.026, 1.981, 2.026, and those cells' mean density is 7.694 g/cm³."]}, "run_times": ["melt and quench on the learned potential PET-MAD-S 1.6 (with VASP's single points, to correct its pressure), 6 runs (98 to 101 atoms): 3,065 to 8,413 s each on 4 vCPUs (AMD EPYC, Intel Xeon).", "r²SCAN+rVV10 relaxation in VASP, 6 runs (98 to 101 atoms): 312 to 864 s each on 16 vCPUs (AMD EPYC).", "r²SCAN response to a field in VASP, 4 runs (98 to 101 atoms): 1,242 to 1,952 s each on 16 vCPUs (AMD EPYC).", "r²SCAN+rVV10 force constants in VASP, 4 runs (98 to 101 atoms): 544 to 1,030 s each on 16 vCPUs (AMD EPYC).", "r²SCAN+rVV10 elastic constants in VASP, 5 runs (98 to 101 atoms): 541 to 1,016 s each on 16 vCPUs (AMD EPYC, Intel Xeon).", "HSE06 levels in VASP, 4 runs (98 to 101 atoms): 132 to 184 s each on 16 vCPUs (AMD EPYC, Intel Xeon).", "r²SCAN optical spectrum in VASP, 4 runs (98 to 101 atoms): 437 to 1,141 s each on 16 vCPUs (AMD EPYC).", "r²SCAN+rVV10 elastic constants in VASP, with no result: 880 s on 16 vCPUs (AMD EPYC)."]}